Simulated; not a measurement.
{"formula": "La2Ni2Cu3", "space_group": "C2/m", "property": "electric field gradients and quadrupole couplings", "method": {"name": "r²SCAN", "program": "our DFT code", "known_error": "In our tests on 74 crystals, 83 quadrupole couplings of various elements lay typically 10% from the measured ones, and within 25% four times in five, though small ones can be far off."}, "notes": ["The gradients are for atoms at rest. Vzz is the tensor's principal value of largest size. A coupling is the size of eQVzz/h, for the isotope's tabulated quadrupole moment Q (Stone, IAEA, INDC(NDS)-0833, 2021). A site's number counts its element's sites in the structure's order.", "The gradient at Ni is less sure than the known error says. In our repeats of gradients over 0.3 × 10²¹ V/m² that passed our other checks, our DFT code's and VASP's sizes differed by over a quarter at 17 of 48 sites of Ni and 12 of 44 of Ir, against 4% of all others."], "caution": "Some of these results are doubtful; see the notes after them.", "structure": {"cell": {"a": 9.806, "b": 4.068, "c": 6.933, "beta": 116.87}, "sites": [["La", "4i", 0.3716, 0, 0.2425], ["Ni", "4i", 0.3681, 0, 0.8116], ["Cu", "2a", 0, 0, 0], ["Cu", "4i", 0.1567, 0, 0.4273]], "relaxed_in": "r²SCAN", "starting_structure": "a calculated one from the Alexandria database"}, "values": {"sites": {"La": {"Vzz_1e21_V_per_m2": 15.9, "asymmetry": 0.47, "isotope": "139La", "quadrupole_coupling_size_MHz": 79.1, "highest_NQR_line_MHz": 16.5}, "Ni": {"Vzz_1e21_V_per_m2": 7.65, "asymmetry": 0.03, "isotope": "61Ni", "quadrupole_coupling_size_MHz": 30.0, "highest_NQR_line_MHz": 15.0}, "Cu1": {"Vzz_1e21_V_per_m2": 7.38, "asymmetry": 0.17, "Vzz_axis": "at 83° to its shortest bond (to Ni)", "isotope": "63Cu", "quadrupole_coupling_size_MHz": 39.2, "highest_NQR_line_MHz": 19.7}, "Cu2": {"Vzz_1e21_V_per_m2": 4.15, "asymmetry": 0.3, "Vzz_axis": "at 85° to its shortest bond (to Ni)", "isotope": "63Cu", "quadrupole_coupling_size_MHz": 22.1, "highest_NQR_line_MHz": 11.2}}}, "ground_state": {"method": "r²SCAN", "program": "our DFT code", "energy_above_hull_meV_per_atom": 28, "magnetic_order": "none"}, "notes_on_the_results": {"notes": ["By Löwdin's projections, Cu1's d orbitals hold 9.72 electrons, and dxy + dx²−y² − (dxz + dyz)/2 − dz² is −0.01, with z along the axis of Vzz; Cu2's d orbitals hold 9.72 electrons, and dxy + dx²−y² − (dxz + dyz)/2 − dz² is −0.01, with z along the axis of Vzz. These counts move charge from anions to cations, so they compare only between sites with like neighbours, and to about 0.03 electron. A positive imbalance makes Vzz more positive, but uneven p orbitals, which aren't counted, often outweigh it.", "At La and Ni, a coarser mesh of k-points may change the gradient by up to a quarter, or by 0.04 × 10²¹ V/m² where it is small."]}, "run_times": {"this_property": ["Our DFT code, r²SCAN single point with electric field gradients, 2 runs (7 atoms): 26 s (1,536 k-points) and 54 s (3,200 k-points) on 16 vCPUs (AMD EPYC).", "Our DFT code, r²SCAN single point (7 atoms, 720 k-points): 63 s on 4 vCPUs (AMD EPYC).", "Together these used 26 vCPU-minutes."]}}